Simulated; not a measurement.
{"formula": "Sc4Bi3Te", "space_group": "Cmmm", "property": "surface energy and work function", "of": {"face": "(2 0 1)", "termination": "Sc4Bi3Te, with Sc4Bi3Te at 2.98 Å beneath it as cut"}, "method": {"name": "r²SCAN+rVV10 on a slab", "program": "dft", "known_error": "In our r²SCAN tests, work functions were 0.2 eV too low on average and up to 0.7 (37 faces of 16 crystals), and five elements' mean surface energies within 21% of measurement; compounds' are untested."}, "notes": ["The surface stress is rough: in our test on one face of a metal, it went from 0.8 to 1.9 N/m with the mesh and the thickness.", "The cut breaks 8.5 Sc–Bi (2.96 to 2.98 Å) and 2.8 Sc–Te (2.99 Å) bonds per nm², for the two new faces together.", "The slab is bare and stoichiometric. A learned potential (PET-OMat) chose its cut and starting positions, from which r²SCAN+rVV10 relaxed it. A reconstruction may have been missed, and no other thickness was tried.", "The values leave out spin–orbit coupling."], "structure": {"cell": {"a": 8.417, "b": 11.905, "c": 4.209}, "sites": [["Sc", "4g", 0.2523, 0, 0], ["Sc", "4j", 0, 0.2509, 0.5], ["Bi", "2c", 0.5, 0, 0.5], ["Bi", "4e", 0.25, 0.25, 0], ["Te", "2d", 0, 0, 0.5]], "relaxed_in": "r²SCAN+rVV10", "starting_structure": "a calculated one from the Alexandria database", "slab": {"atoms": 32, "thickness_A": 11.9, "surface_cell": {"a": 8.42, "b": 8.42, "gamma": 90.0}}}, "values": {"surface_energy_J_per_m2": 0.61, "work_function_eV": 3.81, "tensile_surface_stress_averaged_over_directions_N_per_m": 1.5, "outer_atoms_move_out_from_slab_middle_A": {"Sc": -0.22, "Bi": 0.23, "Te": 0.1}}, "ground_state": {"method": "r²SCAN+rVV10", "program": "dft", "energy_above_hull_meV_per_atom": 13, "magnetic_order": "none"}, "run_times": {"this_property": ["The learned potential PET-OMat, first guess at the structure, which DFT may not use (8 atoms): 9 s on 4 vCPUs (Intel Xeon).", "The learned potential PET-OMat, screening and relaxations of candidate slabs, 3 runs (at most 112 atoms): from 31 s (1 face) to 1.9 min (13 faces) on 16 vCPUs, summing to 3.3 min.", "r²SCAN+rVV10 relaxation in a fixed cell, 2 runs (cell with vacuum): 4 s (32 atoms, 25 k-points, 5 steps) and 5 s (24 atoms, 45 k-points, 4 steps) on one H100 GPU.", "r²SCAN+rVV10 single point, 4 runs: from 26 s (8 atoms, 1,001 k-points) to 4.4 min (32 atoms, 49 k-points, cell with vacuum) on 4 vCPUs, summing to 6.9 min.", "r²SCAN+rVV10 relaxation in a fixed cell (32 atoms, 25 k-points, cell with vacuum, 5 steps): 48 s on 16 vCPUs (AMD EPYC).", "r²SCAN+rVV10 single point, 2 runs: 37 s (32 atoms, 56 k-points, cell with vacuum) and 66 s (16 atoms, 560 k-points) on 16 vCPUs.", "Together these used 2.0 vCPU-hours and 9 s of an H100.", "These runs were for 3 cuts of its faces together."]}}